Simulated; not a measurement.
{"formula": "Ti4RuRh3", "space_group": "P4/mmm", "property": "vacancy", "of": {"defect": "Ru vacancy", "charge": 0}, "method": {"name": "r²SCAN supercell, relaxed in a fixed cell", "program": "dft", "known_error": "In 25 pure metals the vacancy's energy was 0.3 eV from the measured one on average and up to 1.1 eV off; no alloy or metallic compound was checked, and of magnetic compounds only two oxides, whose O vacancies were 0.3 and 0.9 eV too high."}, "notes": ["It is in a supercell of 72 atoms that repeats every 9.4 Å.", "In the compound the chemical potential of Ru is at most its element's, and wherever it is lower, the vacancy costs less by as much."], "values": {"formation_energy_with_its_atom_put_in_its_element_eV": 2.05, "the_same_with_no_atom_moved_eV": 2.34, "element_as": "hcp Ru (space group P6_3/mmc)", "change_of_net_moment_muB": 0.0}, "structure": {"cell": {"a": 3.118, "c": 12.057}, "sites": [["Ti", "2g", 0, 0, 0.124], ["Ti", "2g", 0, 0, 0.3751], ["Ru", "1c", 0.5, 0.5, 0], ["Rh", "1d", 0.5, 0.5, 0.5], ["Rh", "2h", 0.5, 0.5, 0.2511]], "relaxed_in": "r²SCAN", "starting_structure": "a calculated one from the Alexandria database"}, "ground_state": {"method": "r²SCAN", "program": "dft", "energy_above_hull_meV_per_atom": 31, "magnetic_order": "none"}, "notes_on_the_results": {"notes": ["Relaxing moves the nearest atoms: 8 Ti by 0.09 Å inwards on average; 2 Rh by 0.02 Å outwards on average; 4 Ru by 0.01 Å outwards on average.", "A learned potential (PET-OMat) gave DFT its first guess, and found no other low minimum by pushing the atoms around this vacancy."]}, "run_times": {"this_property": ["The learned potential PET-OMat, relaxations of a supercell with a vacancy (71 atoms, 1 defect position): 44 s on 16 vCPUs (AMD EPYC).", "r²SCAN relaxation in a fixed cell, 2 runs (3×3×3 k-mesh, 4 steps): 2.4 min (72 atoms) and 6.0 min (71 atoms) on 16 vCPUs.", "r²SCAN single point, 4 runs (71 atoms): from 38 s (3×3×3 k-mesh) to 2.5 min (3×3×3 k-mesh, spin-polarised) on 16 vCPUs (AMD EPYC), summing to 7.8 min.", "r²SCAN single point, 2 runs (8 atoms): 4 s (243 k-points) and 18 s (1,350 k-points) on 4 vCPUs (AMD EPYC).", "Together these used 4.5 vCPU-hours.", "Its runs, timed or not, include those on the perfect crystal, but not any shared ones behind its element's energy."]}}